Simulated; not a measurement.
{"formula": "Na2La2PaSe6", "space_group": "C2/m", "property": "band gap", "method": {"name": "HSE06, without phonons or spin–orbit coupling", "program": "dft", "known_error": "We have no test on such magnets, and in our tests on four magnetic dioxides of actinides HSE06 missed the measured gap by 0.3 eV on average."}, "notes": ["Spin–orbit coupling, which is left out, splits a partly filled f shell, and may change this gap markedly.", "Coordinates of k are in the reciprocal axes of the conventional cell.", "The remaining notes are on the crystal's structure and ground state.", "Few compounds of Pa have been made, so a missing competing phase is likelier than usual.", "A partly filled 5f shell has several states in r²SCAN, and a calculation can end in one that is up to 0.1 eV per atom above the lowest, with another gap and another ranking of the magnetic orders.", "r²SCAN puts the filled 5f levels of protactinium too high and the empty ones too low, so the real gap may be much wider than r²SCAN's.", "r²SCAN+rVV10 can choose the wrong magnetic order, or give one to a crystal that really has none."], "caution": "The crystal's structure or ground state is in some doubt; see the notes after the results.", "values": {"band_gap_eV": 2.06, "gap_type": "direct", "valence_top_at": "zone-boundary point k = (0, 1, 0)", "conduction_bottom_at": "zone-boundary point k = (0, 1, 0)", "least_direct_gap_eV": 2.06, "band_gap_with_spin_orbit_eV": null}, "structure": {"cell": {"a": 7.527, "b": 12.883, "c": 7.193, "beta": 110.24}, "sites": [["Na", "4g", 0, 0.1695, 0], ["La", "4h", 0, 0.3352, 0.5], ["Pa", "2c", 0, 0, 0.5], ["Se", "4i", 0.236, 0, 0.2632], ["Se", "8j", 0.2372, 0.1618, 0.7365]], "relaxed_in": "r²SCAN+rVV10", "starting_structure": "a calculated one from the Alexandria database"}, "ground_state": {"method": "r²SCAN+rVV10", "program": "dft", "energy_above_hull_meV_per_atom": 63, "band_gap_eV": 0.79, "band_gap_with_spin_orbit_eV": 0.64, "magnetic_order": "ferromagnetic", "kind_of_order_is_decided_in_this_method": false}, "notes_on_the_results": {"notes": ["Both edges belong to the majority spin.", "HSE06 with spin–orbit coupling isn't set up here for magnets. The change that the coupling makes in r²SCAN+rVV10 would leave a gap of 1.92 eV, but what it does to this partly filled shell there needn't hold in HSE06.", "The remaining notes are on the crystal's structure and ground state.", "The ground state's moments on protactinium are the spins alone, without the orbital moments that spin–orbit coupling brings. The real moments on protactinium, and their order, may be quite different, or they may vanish.", "The magnetic order is undecided, since the lowest states are too close to rank with confidence. The spins lie 7.2 Å or more apart and hardly couple, so they would be paramagnetic at all but the lowest temperatures."]}, "run_times": {"this_property": ["HSE06 single point with band energies, 2 runs (11 atoms, 3×3×3 k-mesh, bands at 6 k-points, spin-polarised): 5.8 to 7.3 min each on 16 vCPUs (Intel Xeon).", "PBEsol+U single point, 2 runs (11 atoms, 8 k-points, spin-polarised): 30 s to 4.0 min each on 4 vCPUs (Intel Xeon).", "PBEsol+U search for the lowest filling of the orbitals (11 atoms, 8 k-points, spin-polarised, light settings): 4.1 min on 4 vCPUs (Intel Xeon).", "Together these used 4.1 vCPU-hours."]}}